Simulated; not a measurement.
{"step": "cyclo[CCCH(O)CHCHCH]* → CHCHCHCCCHO*", "face": "Rh(211)", "about": "Part of a network of reactions for the thermal atomic layer deposition of Rh on itself. The slab was cut from the crystal at rev-vdW-DF2's lattice (a = 3.811 Å), and is 8.4 Å thick, with its lowest 50% of atoms held. It has (111) terraces three atoms wide, between (100) steps. In rev-vdW-DF2's tests of this slab with Cl, CO and an adatom, a finer k-mesh than the energies' moved an energy of adsorption by up to 0.02 eV (1.3%), a wider cell (where the site was the same) by 0.006 eV (0.4%), and more held layers by 0.03 eV (1.7%), where the percentages are of those energies' mean size. The clean slab has no moment in rev-vdW-DF2, but r²SCAN+rVV10 has a magnetic state that is 2 meV an atom lower, which isn't used.", "method": "Plane-wave PAW DFT in our DFT code. rev-vdW-DF2 made the structures and vibrations, from starts that learned potentials proposed, and r²SCAN+rVV10, optB88-vdW and RPBE are single points on those structures. optB88-vdW is close kin to rev-vdW-DF2, so their agreement shows little, and RPBE has no dispersion, so it binds large fragments too weakly. A star marks what is adsorbed. Each fragment is alone in its cell on a clean face, where a film that grows is crowded and rough. Energies are electronic, with no zero-point energy unless they say so. The slab is Rh72, with its lowest 36 atoms held, in a cell of 1.07 nm² by 25 Å, with a dipole correction. Its k-mesh is 2×2 shifted for structures and 3×3 for energies, which are extrapolated from a Gaussian smearing of 0.2 eV. Each energy had a search for lower electronic states. rev-vdW-DF2's also tested for a magnet, and the other methods have spin only where it found one. Wavenumbers are with the slab held still, so by the reduced mass the stretch of a bond to one of its atoms is too low, by up to about half where that atom is much the lighter. Reactants and products are each at their lowest found, and apart, from runs that aren't among those timed here. Atoms count as bonded within 1.22 times the sum of their covalent radii plus 0.1 Å, and hollows of different stacking aren't told apart.", "search": "The learned potential PET-MAD began 18 scans and 40 guesses with the bonds half made, and refined the lowest, which it also tried at 24 other places. Another learned potential climbed from 32 copies of the lowest tops. DFT tried 2 of the lowest paths, and a lower one may exist. Moves between sites and conformers are taken to be faster than the step. One calculator jumped between all these structures, which is the likely cause of any warning on its trajectory's energy.", "known_errors": ["Against 15 barriers of small molecules on Ru, Rh, Ir and NiAl, derived from measurements (three are those of functionals that match molecular beams, one of them RPBE), the mean absolute error was 0.41 eV (46% of the mean size) in rev-vdW-DF2, 0.50 (55%) in r²SCAN+rVV10, 0.35 (39%) in optB88-vdW and 0.16 (18%) in RPBE. On average rev-vdW-DF2 put the 7 from the gas 0.56 eV (77%) too low, the 5 splittings on the surface 0.29 eV (31%) too low and the 3 recombinations 0.28 eV (22%) too high. In rev-vdW-DF2, 29 differences between them of over 0.2 eV (0.87 on average) were 58% off, and 86% had the right sign. So rev-vdW-DF2 missed our pass mark (0.2 eV and 25%, with differences under 50% off and 85% right in sign). RPBE met it. Trends between faces are barely tested. No measured case had a halogen, a precursor or a large ligand, or was on Mo or a silicide.", "A random 162 steps were searched again on PET-MAD alone, about three times as hard and from another seed. In rev-vdW-DF2 its top was over 0.1 eV lower (about 14% of a typical barrier) in 24, and that much higher in 11. Only 10 of the lower ones were converged saddles that lead to the products, and those were at most 0.5 eV lower.", "As a test of the program alone, VASP made r²SCAN+rVV10 single points on the same structures for 1099 steps of smaller fragments without spin. Its barriers differed from our DFT code's by a mean 0.004 eV (0.6% of their mean size), and by at most 0.03."], "outcome": "The top is a saddle that was converged on DFT's forces, with a negative curvature along its mode. DFT relaxations from its two sides gave the structures before and after it. Those could stop at 0.05 eV/Å, so either may be a shelf and no true minimum.", "top_above_the_reactants_eV": {"rev-vdW-DF2": 0.9, "r²SCAN+rVV10": 0.97, "optB88-vdW": 0.85, "RPBE": 0.77, "range": "0.20 eV, 23% of their mean size (0.12 eV without RPBE)"}, "reaction_energy_eV": {"rev-vdW-DF2": -0.16, "r²SCAN+rVV10": -0.13, "optB88-vdW": -0.18, "RPBE": -0.24, "range": "0.11 eV, 62% of their mean size (0.05 eV without RPBE)", "signs": "agree"}, "rates": {"about": "By transition-state theory, at kT/h over the highest in free energy of the top and the two sides, with no tunnelling, diffusion or count of equivalent paths. Where two fragments meet, a constant is per site, and is to be multiplied by both coverages. The adsorbate's atoms vibrate harmonically on a rigid slab, with imaginary modes and those under 50 cm⁻¹ raised to that, which understates the entropy of what is loosely bound.", "°C": [200, 300, 400], "forward": {"rev-vdW-DF2_zero_point_change_to_the_top_eV": -0.11, "rev-vdW-DF2_prefactor_over_the_top_at_300_°C_per_s": "2.3e+13", "log10_rate_constant_per_s": {"rev-vdW-DF2": [4.8, 6.4, 7.5], "r²SCAN+rVV10": [4.0, 5.8, 7.0], "optB88-vdW": [5.3, 6.8, 7.8], "RPBE": [6.2, 7.5, 8.5], "range": [2.2, 1.7, 1.5], "range_without_RPBE": [1.3, 1.0, 0.8]}}, "backward": {"rev-vdW-DF2_zero_point_change_to_the_top_eV": -0.01, "rev-vdW-DF2_prefactor_over_the_top_at_300_°C_per_s": "3.6e+12", "log10_rate_constant_per_s": {"rev-vdW-DF2": [1.4, 3.3, 4.7], "r²SCAN+rVV10": [0.9, 2.9, 4.4], "optB88-vdW": [1.7, 3.6, 4.9], "RPBE": [1.9, 3.8, 5.1], "range": [1.0, 0.9, 0.7], "range_without_RPBE": [0.8, 0.7, 0.5]}}}, "in_rev-vdW-DF2": {"apart": {"cyclo[CCCH(O)CHCHCH]*": "O to 2 Rh; C to 2 Rh (×2); C to 1 Rh (×3)", "CHCHCHCCCHO*": "C to 2 Rh (×3); C to 1 Rh (×2); O to 1 Rh"}, "along_the_path": {"before": {"eV_against_the_top_on_the_structures_mesh": -0.8, "parting_C2–C10_Å": 1.54, "bonded": "O to 1 Rh; C to 2 Rh (×3); C to 1 Rh (×2)"}, "top": {"eV_against_the_top_on_the_structures_mesh": 0.0, "parting_C2–C10_Å": 2.16, "bonded": "O to 1 Rh; C to 2 Rh (×2); C to 1 Rh (×3)"}, "after": {"eV_against_the_top_on_the_structures_mesh": -0.76, "parting_C2–C10_Å": 3.48, "bonded": "O to 1 Rh; C to 2 Rh (×3); C to 1 Rh (×2)"}}, "at_the_top": {"bonds_to_the_slab_Å": {"O1–Rh(s)": [2.04], "C4–Rh(s)": [2.08, 2.14], "C5–Rh(s)": [1.95, 2.29], "C6–Rh(s)": [2.28], "C8–Rh(s)": [2.17], "C10–Rh(s)": [1.96]}, "own_bonds_Å": {"O1–C2": 1.3, "C2–C4": 1.48, "C4–C5": 1.42, "C5–C6": 1.45, "C6–C8": 1.47, "C8–C10": 1.43}, "bader_charge_e": -0.8, "bader_charges_e": {"O1": -1.05, "C2": 0.72, "C4": -0.19, "C5": -0.18, "C6": -0.07, "C8": -0.1, "C10": -0.18}, "work_function_eV": {"clean": 5.15, "with_it": 4.64}, "d_band_centre_of_the_bonded_atoms_when_clean_eV": -1.75, "largest_move_of_a_slab_atom_Å": 0.19, "wavenumbers_cm-1": "423i 120 174 204 276 286 347 362 383 417 458 515 522 617 697 753 798 852 879 894 937 1023 1075 1149 1231 1260 1288 1310 1344 2895 2970 3000 3024", "structure_Å": "O1 0.00 0.00 1.59; C2 -0.46 1.22 1.66; H3 -0.41 1.64 2.68; C4 -0.37 2.24 0.60; C5 -1.28 3.32 0.52; C6 -2.63 3.48 1.02; H7 -2.92 4.48 1.36; C8 -3.25 2.36 1.74; H9 -3.89 2.64 2.59; C10 -2.61 1.08 1.75; H11 -2.73 0.42 2.61; Rh(s) -0.36 -1.31 0.07; Rh(s) -1.07 2.00 -1.34; Rh(s) 1.34 2.84 -0.54; Rh(s) -0.67 4.70 -0.72; Rh(s) -3.15 3.75 -1.18; Rh(s) -4.61 1.93 0.09; Rh(s) -2.60 0.18 0.00"}}, "run_times": ["a search for a fragment's poses with the learned potential PET-MAD (83 atoms): 1,034 s on 16 vCPUs (Intel Xeon).", "a search for a step's saddles with the learned potential PET-MAD (83 atoms): 1,046 s on 16 vCPUs (Intel Xeon).", "rev-vdW-DF2 search for a saddle and its ends in our DFT code, with the learned potential PET-MAD choosing the steps (83 atoms): 942 s on 16 vCPUs (Intel Xeon).", "rev-vdW-DF2 relaxation of a slab in our DFT code (72 atoms): 34 s on 16 vCPUs (AMD EPYC).", "rev-vdW-DF2 single point on a slab in our DFT code, with a search for lower electronic states, 3 runs (72 to 83 atoms): 25 to 918 s each on 16 vCPUs (AMD EPYC, Intel Xeon).", "r²SCAN+rVV10 single point on a slab in our DFT code, with a search for lower electronic states, 2 runs (72 to 83 atoms): 122 to 149 s each on 16 vCPUs (AMD EPYC).", "optB88-vdW single point on a slab in our DFT code, with a search for lower electronic states, 2 runs (72 to 83 atoms): 38 to 179 s each on 16 vCPUs (AMD EPYC, Intel Xeon).", "RPBE single point on a slab in our DFT code, with a search for lower electronic states, 2 runs (72 to 83 atoms): 29 to 124 s each on 16 vCPUs (AMD EPYC).", "searches for saddles and their ends with a learned potential, and not DFT (83 atoms): 24 s on one shared H100.", "rev-vdW-DF2 force constants of an adsorbate by finite differences in our DFT code, 2 runs (83 atoms): 847 to 2,050 s each on 16 vCPUs (Intel Xeon)."]}